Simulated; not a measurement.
{"formula": "Zr4Cr4MnFe3", "space_group": "Amm2", "property": "plasma frequency and Fermi velocity", "method": {"name": "r²SCAN", "program": "The DFT code and BoltzTraP2 26.3.1", "known_error": "In our tests on 28 metals, its plasma frequencies missed the measured ones by 13% in the median and were mostly too high, most of all in the magnets Fe and FeSn, at 1.7 and 2.6 times the measured."}, "notes": ["BoltzTraP2 interpolated the bands from 887 irreducible k-points. The sums over the Fermi surface are at 300 K, without spin–orbit coupling, averaged over magnetic domains. The plasma frequency is Drude's, unscreened. All electrons are taken to have one mean free path λ, which isn't calculated. Correlations that make electrons heavier are left out.", "These are the figures of the magnetic order that is given, and can change much with that order.", "The remaining notes are on the crystal's structure and ground state.", "r²SCAN puts the magnetic metals Cr, Fe and Co too low in energy beside many of their compounds, so one that has been made can seem unstable, most of all where that element is among its competing phases.", "r²SCAN can give a metal moments that are too large, or that the real one lacks, and can choose the wrong order.", "r²SCAN's large moments on Cr made several metals' volumes over 5% too large in our tests."], "caution": "The crystal's structure or ground state is in some doubt; see the notes after the results.", "structure": {"cell": {"a": 8.372, "b": 5.079, "c": 8.912}, "sites": [["Zr", "4c", 0.1912, 0, 0], ["Zr", "4c", 0.3192, 0, 0.3316], ["Cr", "4c", 0.2533, 0, 0.6631], ["Cr", "4d", 0, 0.242, 0.259], ["Mn", "2b", 0.5, 0, 0.8354], ["Fe", "2a", 0, 0, 0.5054], ["Fe", "4e", 0.5, 0.2429, 0.0806]], "relaxed_in": "r²SCAN", "starting_structure": "a calculated one, made by putting other elements into a structure from the Materials Project or the Crystallography Open Database and relaxing it with the learned potential PET-OMat"}, "values": {"plasma_frequency_eV": 1.94, "rms_fermi_velocity_1e5_m_per_s": 1.91, "resistivity_times_mean_free_path_1e-16_ohm_m2": 27.1, "lowest_plasma_frequency_eV": 1.32, "highest_plasma_frequency_eV": 2.3, "resistivity_times_mean_free_path_along_best_axis_1e-16_ohm_m2": 19.9, "resistivity_times_mean_free_path_along_worst_axis_1e-16_ohm_m2": 51.3, "spin_polarisation_of_current_percent": 41}, "ground_state": {"method": "r²SCAN", "program": "dft", "energy_above_hull_meV_per_atom": 110, "magnetic_order": "ferrimagnetic"}, "notes_on_the_results": {"notes": ["The plasma frequency is 2.30 eV along c, 2.07 along b and 1.32 along a, with a root mean square of 1.94.", "The resistivity times λ is 19.9 × 10⁻¹⁶ Ω m² along c, 24.4 along b and 51.3 along a, with a harmonic mean of 27.1.", "The mean plasma frequency is 1.63 eV for the majority spin and 1.05 eV for the minority spin, which add in squares. In these sums the two spins have 0.40 and 0.22 states per eV and atom, with root-mean-square velocities of 2.00 and 1.74 × 10⁵ m/s. With one relaxation time, the current's spin polarisation is 41%, in favour of the majority spin.", "The remaining notes are on the crystal's structure and ground state.", "In its magnetic order, a distortion strains the crystal by up to 0.7% and shifts atoms by up to 0.08 Å, which is averaged out in the structure that is given."]}, "run_times": {"this_property": ["r²SCAN single point with band energies, 6 runs (12 atoms, 480 k-points, spin-polarised): from 59 s (bands at 126 k-points) to 2.3 min (bands at 320 k-points) on 16 vCPUs (AMD EPYC), summing to 10 min.", "BoltzTraP2, band interpolation and Boltzmann transport, 3 runs (12 atoms, 16 bands): from 4 s (126 irreducible k-points) to 10 s (887 irreducible k-points) on 4 vCPUs (AMD EPYC), summing to 20 s.", "Together these used 2.8 vCPU-hours."]}}